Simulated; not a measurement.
{"material": "amorphous Si₇₀Ca₂₄B₆ oxynitride with 68% N", "nominal_atomic_percent": {"B": 2.62, "Ca": 10.48, "N": 38.32, "O": 18.03, "Si": 30.55}, "how_its_cells_were_made": "The learned potential PET-MAD-S 1.6 cooled 6 melts of about 101 atoms (starting temperature 3900 to 4400 K) at 110 to 120 K/ps, with its pressure corrected to DFT's, to 45% of their starting temperature, and then to 300 K in a few ps. VASP, in r²SCAN+rVV10 without spin, then relaxed each glass's atoms and volume at 0 K. Springs kept the hot anions from pairing. So fast a quench leaves more disorder than a real glass has, and the composition may really crystallise or unmix.", "caution": "Some of these results are doubtful; see the notes after them.", "cells": 6, "density": {"method": "The volume that VASP's r²SCAN+rVV10 gave after the learned potential's quench.", "known_error": "It was 4% from the measured density (root mean square) in 45 oxide glasses and dense films.", "g_per_cm3": 2.85}, "thermal_conductivity": {"method": "Calculated by the harmonic theory of Allen and Feldman, in r²SCAN+rVV10 without spin, by our plane-wave PAW DFT code. That relaxed each cell's atoms again at its volume, to 0.003 eV/Å, and found its force constants by perturbation theory, at 500 eV and Γ. They were interpolated to 4×4×4 wavevectors, with the long-ranged forces of the Born charges. A mode's diffusivity sums its couplings to the others by the heat flux, and we gave that sum's delta function a Gaussian's standard deviation of 1.5 to 1.6 meV, which is four spacings of the lower half of the modes. The modes have Bose–Einstein statistics, and the structure is frozen at every temperature. Anharmonicity, the long free paths of sound waves, any electrons' heat and a film's interfaces are left out.", "known_error": "It usually reads low, and it failed its check on films. For about 55 bulk oxide glasses at room temperature, it gave a median 0.8 of the measured value, and 0.65 to 1.1 for eight in ten. About a quarter of those were measured as diffusivities, which we multiplied by our own heat capacities. For 19 oxide and nitride films the median was 0.8 too, but that range was 0.5 to 1.6, and it predicted the changes between one laboratory's films no better than assuming none. In–Zn and In–Ga–Zn oxides read 0.45 to 0.75, and no oxide of Hf or Zr could be checked. Other temperatures are nearly unchecked, and the cold values can be much lower still, as Si₃N₄'s was at 100 K.", "numerical_tests": "In tests on three to fourteen oxide cells each, other k-points, a higher cutoff or HSE06 moved the value at 300 K by under 2%. Twice the atoms moved Al₂O₃'s by 2%, and SiO₂'s by −1 ± 8%. VASP's force constants, with our own sum, agreed within 3% in two cells.", "cautions": ["Some of these results are doubtful; see the notes after them."], "at_300_k_w_per_m_k": 1.01, "its_standard_error_over_the_cells": 0.03, "by_cell_at_300_k_w_per_m_k": {"1": 0.985, "2": 0.936, "3": 1.09, "4": 1.08, "5": 0.979, "6": 0.987}, "thermal_diffusivity_at_300_k_mm2_per_s": 0.502, "by_temperature_w_per_m_k": {"100 K": 0.434, "150 K": 0.651, "200 K": 0.809, "250 K": 0.924, "300 K": 1.01, "400 K": 1.12, "500 K": 1.19, "600 K": 1.24}, "notes_on_the_results": {"cautions": ["In cell 4, some interpolated modes away from Γ are imaginary, and are left out."]}}, "minimum_thermal_conductivity": {"method": "Cahill and Pohl's formula, for comparison, with the speeds of sound from Voigt's averages of VASP's r²SCAN+rVV10 elastic constants. For those a learned potential proposed how the ions follow a strain.", "known_error": "For about 75 oxides and nitrides, the value at 300 K was a median 1.0 times the measured one, and 0.7 to 1.6 for eight in ten. Such cells' Young's moduli average about a fifth under the measured ones, so the speeds are probably a tenth low.", "longitudinal_and_transverse_speeds_km_per_s": [7.76, 4.46], "at_300_k_w_per_m_k": 1.3, "at_high_temperature_w_per_m_k": 1.7}, "thermodynamics": {"method": "Our harmonic sums over the same r²SCAN+rVV10 modes of our DFT code, at constant volume.", "known_error": "They weren't checked against measurements. They leave out anharmonicity, expansion, the glass transition and the configurational entropy.", "heat_capacity_j_per_g_k": {"100 K": 0.223, "150 K": 0.373, "200 K": 0.503, "250 K": 0.613, "300 K": 0.705, "400 K": 0.841, "500 K": 0.93, "600 K": 0.99}, "vibrational_entropy_at_300_k_j_per_k_and_mole_of_atoms": 13.1, "zero_point_energy_mev_per_atom": 101.0}, "vibrations": {"method": "Our sums over the same harmonic r²SCAN+rVV10 modes and Allen–Feldman diffusivities of our DFT code, with the cells pooled. A participation ratio is 1 where all atoms share a mode's energy equally.", "known_error": "They weren't checked against measurements. In four cells of various glasses, VASP's wavenumbers agreed within about 5 cm⁻¹ (root mean square). So small a cell describes the lowest band poorly, and overstates a localised mode's participation ratio.", "columns": ["per cent of the modes", "their mean diffusivity in mm²/s", "per cent of the conductivity at 300 K", "their mean participation ratio at Γ", "per cent of the infrared intensity at Γ, by the Born charges of every cell"], "by_wavenumber_per_cm": {"0 to 100": [3.4, 1.019, 11.3, 0.17, 0.5], "100 to 200": [11.4, 0.679, 24.6, 0.29, 1.9], "200 to 300": [13.0, 0.585, 22.5, 0.41, 2.8], "300 to 400": [13.0, 0.519, 17.8, 0.48, 4.0], "400 to 500": [11.5, 0.426, 11.3, 0.45, 7.0], "500 to 600": [8.0, 0.308, 4.8, 0.38, 5.4], "600 to 700": [7.3, 0.237, 2.7, 0.3, 7.0], "700 to 800": [8.0, 0.196, 2.0, 0.26, 12.5], "800 to 900": [6.7, 0.196, 1.3, 0.21, 16.6], "900 to 1000": [6.8, 0.177, 0.9, 0.17, 19.6], "1000 to 1100": [5.9, 0.219, 0.7, 0.15, 11.5], "1100 to 1200": [3.3, 0.173, 0.2, 0.08, 6.2], "1200 to 1300": [0.9, 0.083, 0.0, 0.04, 2.3], "1300 to 1400": [0.5, 0.074, 0.0, 0.02, 1.7], "1400 to 1500": [0.2, 0.106, 0.0, 0.03, 0.7], "1700 to 1800": [0.1, 0.073, 0.0, 0.02, 0.4]}}, "dielectric_response": {"method": "Perturbation theory in r²SCAN+rVV10 by our DFT code, on a shifted 2×2×2 mesh, with the ions' part from the harmonic modes at Γ. One soft mode can dominate that part in a cell, so these are medians over every cell.", "known_error": "These weren't themselves checked against measurements. In 356 oxide cells both constants were a median 2% above those of a method in VASP, whose static constant erred by about 25% against measured oxides. That one was 1.6 to 1.8 times too high for five of nine films with much La or Zr, and only 0.4 to 0.6 of the four highest measured constants, those of Nb₂O₅, SrTa₂O₆, LaLuO₃ and a bismuth borate.", "electronic_dielectric_constant": 3.55, "static_dielectric_constant": 9.4, "mean_born_charges_e": {"B": 2.08, "Ca": 2.41, "N": -2.33, "O": -1.99, "Si": 3.1}}, "notes_on_the_results": {"caution": ["In these cells, as last relaxed in r²SCAN+rVV10 by our DFT code, boron has only two neighbours within 2 Å at 1 of 16 sites. The learned potential's fast quench often leaves such atoms, which a real glass needn't have. In r²SCAN+rVV10, cells with them typically have a harmonic mode at 1,800 to 2,100 cm⁻¹, which cells without them lack."]}, "run_times": ["r²SCAN+rVV10 relaxation, perturbation theory with a field and Allen–Feldman sums in our DFT code, 6 runs (98 to 103 atoms): 349 to 470 s each on 16 vCPUs (AMD EPYC)."]}